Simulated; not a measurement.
{"material": "amorphous Nb₂Si₂O₉ on GaN", "family": "amorphous insulators on GaN and silicon carbide", "design": {"channel": "GaN", "host": "Nb", "guest": "Si", "share": 0.5, "nitrogen": 0}, "what": "one cell of amorphous Nb₂Si₂O₉", "formula": "Nb16O72Si16", "method": "Quenched from the melt with the learned potential PET-MAD, which also gave the vibrations, and relaxed with its cell in r²SCAN (our DFT code). The gap with vibrations is from one snapshot, so its difference from the gap at rest is noisy. A gap is at Γ. It passes over one filled level for every 20 anions, and up to as many empty ones that are spread over fewer than ten atoms. The number of empty levels that are passed over is 0 in r²SCAN, 0 in HSE06, and in dielectric-dependent PBE0 0 at rest and 2 in the snapshot. So those four gaps may not all end on the same level. With no empty level passed over in each, and the same filled ones, the gaps would be 3.77, 4.84, 6.47 and 5.85 eV. Our DFT code is version 0.2.0, and VASP is version 6.6.1, in our patched build r10. PET-MAD gives forces in two ways, as the gradient of its energy and by a quicker direct prediction, which needn't agree with it. This cell was quenched with the gradient, and the glasses in the method's own check against measurements with the direct forces. The optical permittivity is from r²SCAN in VASP.", "check_against_measurements": {"summary": "Barriers for holes were compared with 18 photoemission values from three groups, mostly of simple oxides on GaN. A change of insulator within one group's values was 0.63 eV off, against 1.03 eV for predicting no change, but among the metal oxides alone it was hardly better than predicting no change. Barriers for electrons failed the same check (1.6 eV off, no better than no change), and oxynitrides, the interface's own dipole and the other properties are unchecked.", "properties": {"barrier for holes": {"bar": "missed, with an error in a change of 0.63 eV, where 0.5 was allowed and predicting no change gives 1.03", "least_change_taken_as_resolved": "0.65 eV"}}, "failed": {"barrier for electrons": "an error in a change of 1.63 eV, against a bar of 0.50 and 1.60 for predicting no change"}}, "known_limit": "Against 12 measured cases on GaN and SiC, ten of this method's conduction edges were within about 0.8 eV, as often high as low. MgO's was about 3 eV too low, and that of an oxide of Al and Ti 1.5 eV too high. So a change in the barrier for electrons between insulators was no better than predicting none.", "caveats": ["By our own rule, a cell is partly crystallised if its cations' strongest Bragg peak is over half a perfect crystal's. Glassy ones have 0.15 to 0.4 of it, and some lie between.", "The hybrid's gaps of these glasses can miss those of real films by about 2 eV either way. Silica's is 9.9 eV against a measured 8.9 (Afanas'ev and Stesmans, 2000), and MgO's barriers on GaN are 2.3 eV for holes and 0.1 for electrons, against a measured 1.2 and 2.8 (Supardan and colleagues, 2019)."], "quench_ps": 13.8, "partly_crystallised": false, "density_g_cm3": 2.964, "optical_permittivity_zz": 2.932, "gap_ev": {"r2scan": 3.775, "hse06": 4.838, "dielectric_dependent_pbe0": 6.471, "dielectric_dependent_pbe0_with_vibrations": 6.08}, "cations": {"Nb": {"anions_around": 5.062, "median_bond_angstrom": 1.923}, "Si": {"anions_around": 4.0, "median_bond_angstrom": 1.619}}, "largest_force_left_ev_angstrom": 0.047, "structure_from_learned_potential": {"lattice_angstrom": [[12.068, 0.0, 0.0], [0.0, 12.068, 0.0], [0.0, 0.0, 12.068]], "sites_fractional": [["O", 0.1166, 0.9503, 0.3292], ["Nb", 0.3705, 0.2248, 0.2453], ["Si", 0.509, 0.8471, 0.5373], ["O", 0.8931, 0.8949, 0.7135], ["Nb", 0.5757, 0.9896, 0.8881], ["O", 0.3932, 0.332, 0.7622], ["O", 0.8613, 0.3189, 0.1958], ["Nb", 0.8119, 0.9201, 0.2356], ["O", 0.0812, 0.1322, 0.763], ["O", 0.7885, 0.4706, 0.8096], ["Si", 0.2641, 0.0835, 0.0235], ["O", 0.3557, 0.554, 0.3811], ["O", 0.9167, 0.8654, 0.9235], ["O", 0.8174, 0.0738, 0.2222], ["O", 0.8774, 0.828, 0.1299], ["Si", 0.0388, 0.6129, 0.8144], ["O", 0.3765, 0.36, 0.3236], ["O", 0.0023, 0.4849, 0.8233], ["Si", 0.7997, 0.1888, 0.5647], ["O", 0.5162, 0.1809, 0.2236], ["O", 0.0559, 0.7103, 0.3308], ["Nb", 0.5327, 0.1658, 0.0568], ["O", 0.0336, 0.6721, 0.9371], ["O", 0.8844, 0.3956, 0.9871], ["O", 0.7912, 0.6709, 0.9173], ["O", 0.2973, 0.1074, 0.3286], ["O", 0.4767, 0.444, 0.9326], ["O", 0.7752, 0.32, 0.5863], ["O", 0.9597, 0.6825, 0.733], ["O", 0.1421, 0.4384, 0.423], ["Si", 0.8959, 0.7731, 0.6571], ["Si", 0.2694, 0.836, 0.5998], ["Si", 0.5701, 0.4302, 0.0268], ["O", 0.9032, 0.5947, 0.1005], ["O", 0.6351, 0.6196, 0.7777], ["O", 0.3128, 0.1344, 0.7], ["O", 0.8962, 0.8914, 0.3555], ["Si", 0.6555, 0.6652, 0.6516], ["O", 0.7285, 0.4117, 0.3779], ["Nb", 0.5711, 0.7431, 0.2878], ["O", 0.5017, 0.1608, 0.572], ["O", 0.9279, 0.4982, 0.4873], ["O", 0.3868, 0.8921, 0.5691], ["O", 0.7058, 0.1149, 0.6237], ["O", 0.803, 0.1629, 0.4327], ["Si", 0.2733, 0.6025, 0.7025], ["Nb", 0.9436, 0.4458, 0.1282], ["O", 0.9141, 0.1567, 0.6281], ["O", 0.6111, 0.3021, 0.0306], ["Si", 0.8534, 0.9426, 0.8332], ["Nb", 0.1601, 0.0762, 0.2568], ["O", 0.1848, 0.8189, 0.4997], ["Si", 0.8987, 0.4055, 0.8554], ["Si", 0.5837, 0.0616, 0.6155], ["O", 0.5307, 0.4653, 0.1509], ["Nb", 0.2941, 0.4404, 0.4711], ["O", 0.9891, 0.481, 0.2754], ["O", 0.1751, 0.0261, 0.1097], ["Si", 0.9491, 0.1629, 0.7575], ["O", 0.2835, 0.4923, 0.1478], ["O", 0.5556, 0.7475, 0.6149], ["O", 0.209, 0.24, 0.1936], ["O", 0.0852, 0.4045, 0.0812], ["O", 0.8888, 0.0726, 0.8355], ["Si", 0.3765, 0.4343, 0.8476], ["Nb", 0.4033, 0.5156, 0.2309], ["O", 0.665, 0.8653, 0.2387], ["O", 0.7691, 0.7347, 0.6445], ["Nb", 0.396, 0.2682, 0.6175], ["O", 0.2529, 0.5223, 0.5968], ["O", 0.3827, 0.305, 0.0991], ["Si", 0.7154, 0.5664, 0.8709], ["Nb", 0.0468, 0.8228, 0.4148], ["O", 0.2716, 0.2816, 0.5283], ["Nb", 0.2141, 0.0518, 0.768], ["Nb", 0.2311, 0.3423, 0.0574], ["Nb", 0.7736, 0.4552, 0.5049], ["O", 0.4975, 0.879, 0.9285], ["O", 0.4378, 0.3995, 0.5481], ["O", 0.6305, 0.0521, 0.0415], ["O", 0.499, 0.8007, 0.4116], ["Nb", 0.904, 0.7277, 0.0049], ["O", 0.5431, 0.0149, 0.7326], ["O", 0.5881, 0.9556, 0.5321], ["Si", 0.0101, 0.4349, 0.3991], ["O", 0.7232, 0.9331, 0.8567], ["O", 0.4549, 0.6658, 0.2101], ["O", 0.485, 0.1305, 0.9143], ["O", 0.2157, 0.2028, 0.9798], ["Nb", 0.8833, 0.2089, 0.3019], ["O", 0.662, 0.6452, 0.3346], ["O", 0.9579, 0.7817, 0.5405], ["O", 0.2652, 0.4142, 0.9215], ["O", 0.02, 0.1433, 0.2725], ["O", 0.3757, 0.0939, 0.0967], ["O", 0.3063, 0.7229, 0.6593], ["O", 0.2631, 0.0097, 0.9106], ["O", 0.1637, 0.6158, 0.7748], ["O", 0.207, 0.9189, 0.6892], ["O", 0.672, 0.5591, 0.5703], ["O", 0.9212, 0.2857, 0.8014], ["O", 0.963, 0.308, 0.3993], ["O", 0.3686, 0.5488, 0.7786], ["O", 0.6632, 0.5173, 0.9836]]}, "structure_after_r2scan": {"lattice_angstrom": [[11.889, 0.184, -0.226], [0.184, 11.707, 0.387], [-0.226, 0.387, 12.451]], "sites_fractional": [["O", 0.1182, 0.9315, 0.3236], ["Nb", 0.404, 0.1824, 0.2424], ["Si", 0.5006, 0.8679, 0.5346], ["O", 0.8832, 0.8997, 0.6986], ["Nb", 0.5731, 0.9866, 0.8755], ["O", 0.3924, 0.322, 0.7754], ["O", 0.8657, 0.3168, 0.1926], ["Nb", 0.8104, 0.9155, 0.2215], ["O", 0.0717, 0.1358, 0.7558], ["O", 0.8042, 0.4908, 0.8188], ["Si", 0.2669, 0.0739, 0.0271], ["O", 0.3307, 0.5071, 0.3763], ["O", 0.9226, 0.8781, 0.9077], ["O", 0.825, 0.0724, 0.2182], ["O", 0.8787, 0.8326, 0.1156], ["Si", 0.0517, 0.6218, 0.8246], ["O", 0.4344, 0.3105, 0.3169], ["O", 0.0239, 0.4877, 0.8358], ["Si", 0.7908, 0.2046, 0.5401], ["O", 0.5457, 0.1242, 0.2142], ["O", 0.0678, 0.6858, 0.3595], ["Nb", 0.5454, 0.1461, 0.0513], ["O", 0.0405, 0.6791, 0.9401], ["O", 0.907, 0.3803, 0.9862], ["O", 0.7854, 0.689, 0.9168], ["O", 0.3204, 0.0641, 0.3234], ["O", 0.4953, 0.43, 0.9308], ["O", 0.7413, 0.3362, 0.5278], ["O", 0.9663, 0.6882, 0.7378], ["O", 0.0938, 0.4623, 0.4523], ["Si", 0.8925, 0.7729, 0.6534], ["Si", 0.2681, 0.8476, 0.6065], ["Si", 0.588, 0.4171, 0.0283], ["O", 0.9067, 0.5912, 0.0842], ["O", 0.6288, 0.6267, 0.7845], ["O", 0.3056, 0.1375, 0.7042], ["O", 0.8963, 0.8706, 0.3379], ["Si", 0.6468, 0.6691, 0.6594], ["O", 0.5966, 0.4577, 0.3717], ["Nb", 0.5793, 0.7431, 0.3171], ["O", 0.4933, 0.1883, 0.567], ["O", 0.8611, 0.5111, 0.4362], ["O", 0.376, 0.9137, 0.5624], ["O", 0.7048, 0.1292, 0.61], ["O", 0.8038, 0.1534, 0.4224], ["Si", 0.2774, 0.6156, 0.712], ["Nb", 0.9559, 0.4405, 0.1225], ["O", 0.9072, 0.1929, 0.6137], ["O", 0.6317, 0.2833, 0.0368], ["Si", 0.8471, 0.948, 0.8122], ["Nb", 0.1748, 0.0606, 0.2571], ["O", 0.1798, 0.8189, 0.514], ["Si", 0.9143, 0.4118, 0.8595], ["Si", 0.5797, 0.0818, 0.6088], ["O", 0.5497, 0.452, 0.146], ["Nb", 0.2504, 0.4595, 0.493], ["O", 0.9852, 0.4825, 0.2656], ["O", 0.1778, 0.0188, 0.114], ["Si", 0.9395, 0.1792, 0.741], ["O", 0.3253, 0.4602, 0.1648], ["O", 0.5524, 0.7654, 0.6165], ["O", 0.2366, 0.2234, 0.2], ["O", 0.1065, 0.4057, 0.0947], ["O", 0.8695, 0.084, 0.8068], ["Si", 0.3857, 0.4266, 0.8546], ["Nb", 0.4454, 0.4731, 0.2592], ["O", 0.6648, 0.8531, 0.2367], ["O", 0.7684, 0.7227, 0.644], ["Nb", 0.3844, 0.2812, 0.6296], ["O", 0.228, 0.5558, 0.6069], ["O", 0.412, 0.2738, 0.0992], ["Si", 0.7194, 0.5762, 0.8769], ["Nb", 0.0464, 0.8102, 0.4198], ["O", 0.2475, 0.2997, 0.5428], ["Nb", 0.2078, 0.0523, 0.772], ["Nb", 0.2547, 0.3402, 0.0711], ["Nb", 0.7045, 0.4878, 0.4694], ["O", 0.4886, 0.874, 0.902], ["O", 0.4087, 0.424, 0.5718], ["O", 0.6413, 0.0237, 0.0271], ["O", 0.4935, 0.8196, 0.4145], ["Nb", 0.9073, 0.7387, 0.9962], ["O", 0.5417, 0.0357, 0.7244], ["O", 0.5777, 0.9788, 0.5274], ["Si", 0.9724, 0.4472, 0.3918], ["O", 0.7187, 0.9255, 0.8375], ["O", 0.4869, 0.6394, 0.2553], ["O", 0.4872, 0.13, 0.9126], ["O", 0.2244, 0.2049, 0.9921], ["Nb", 0.8934, 0.2018, 0.3007], ["O", 0.6832, 0.661, 0.3953], ["O", 0.9506, 0.7805, 0.5396], ["O", 0.2813, 0.4171, 0.9353], ["O", 0.0399, 0.147, 0.2863], ["O", 0.3877, 0.0638, 0.0919], ["O", 0.324, 0.7368, 0.6724], ["O", 0.2532, 0.0078, 0.9157], ["O", 0.1785, 0.6368, 0.7925], ["O", 0.2014, 0.9238, 0.692], ["O", 0.6425, 0.5563, 0.5887], ["O", 0.9219, 0.3003, 0.7916], ["O", 0.9457, 0.3115, 0.3979], ["O", 0.376, 0.5421, 0.7771], ["O", 0.678, 0.5108, 0.9857]]}, "run_times": ["r²SCAN and HSE06 on the channel's crystal in our DFT code (4 atoms): 11 s on 16 vCPUs (Intel Xeon).", "melt and quench of the insulator on the channel with PET-MAD, 10 runs (294 atoms): 771 to 1,895 s each on 16 vCPUs (AMD EPYC, Intel Xeon).", "r²SCAN relaxation of the stack in our DFT code, 10 runs (384 atoms): 396 to 852 s each on 16 vCPUs (AMD EPYC, Intel Xeon).", "melt, quench and vibrations of the glass with PET-MAD, on its energy's gradient, 6 runs (104 atoms): 1,958 to 2,135 s each on 4 vCPUs (Intel Xeon).", "r²SCAN relaxation of the glass in our DFT code, 6 runs (104 atoms): 126 to 1,464 s each on 16 vCPUs (AMD EPYC, Intel Xeon).", "levels of the glass in our DFT code, once with HSE06 and twice with dielectric-dependent PBE0, 6 runs (104 atoms): 241 to 674 s each on 16 vCPUs (AMD EPYC, Intel Xeon)."]}